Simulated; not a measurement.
{"subject": "Diffusion of Ag in place of Ni, with one Ni vacancy, along the coincidence interface of NiAl(110) with O-terminated α-quartz SiO2(0001)", "series": ["Vacancies, alone or with a guest, diffusing along the coincidence interface of NiAl(110) with O-terminated α-quartz SiO2(0001), in which the moving element changes", "Diffusion of Ag in place of Ni, with one Ni vacancy, along interfaces of NiAl (CsCl type), in which the liner or cap changes"], "method": "Plane-wave PAW r²SCAN, at a cutoff of 540 eV, with no spin–orbit coupling, zero-point energy, tunnelling or entropy. The periodic cell has 320 sites and one defect, 8.6 Å from its images. Its size is fixed, as are the atoms at its second interface, 12.1 Å away through the NiAl and 10.9 Å on the other side. The perfect crystal's cell has 128 sites, and meshes that are about as dense. A learned potential proposed the defect's forms and the hops between them, some of several atoms at once, from 4.5 Å into the NiAl, where heights are negative, to 1.0 Å beyond the interface. The guest wasn't tried on the sites of the SiO2 or inside that, where it may lie lower. An optimiser of ours then relaxed on r²SCAN's forces the forms that might be lowest, and the forms and saddles of the lowest routes, aiming at 0.03 eV/Å, on 2 k-points and with a Gaussian smearing of 0.25 eV. Those runs had no spin. It passed by those of the host's hops that the potential, corrected by the case's DFT results, put about 0.3 eV or more under their route's top. For some lesser hop it found only a path that stays under the route's top, and no saddle. Hops in which atoms pass from site to site in a ring round the cell, or that take an antisite about half its width from the rest of the defect, were left out. Each relaxed hop was traced from end to end, in steps that move no atom by more than about 1 Å, so a short one may have no points but its ends and its top. No frequencies were calculated. Each energy is a single point on 14 k-points, with a search for lower electronic states, extrapolated from a smearing of 0.15 eV. There the program solves a few k-points and interpolates to the rest, and the search's trials take a coarser mesh. The other methods are such single points on r²SCAN's deciding structures, on 14 k-points, scaled to their own volume of NiAl: PBEsol (510 eV, lengths × 0.9993) and RPBE (510 eV, lengths × 1.0186). Lengths, charges and moments are r²SCAN's. A route is a chain of hops that carries Ag on without end, at least partly along the named direction, and its migration barrier is its highest point over that defect's lowest form. A guest and its vacancy or extra atom travel together, within about half the cell's width, so routes on which they part are left out. Of the host's atoms only Ni was sent from site to site, so forms and routes with antisites weren't sought, though any that turned up count. They could raise or lower the barrier. Each migration barrier counts from the lowest state in its own cell, so where the interface binds the mover it can have a higher one than the crystal and still carry more.", "known_errors": "In random cases without a gap, a second search, twice as hard and on another potential, changed the easiest direction's value by 0.03 eV on average (2% of the mean value), and by over 0.1 eV in 4 of 32, and the other direction's by 0.02 eV on average (1% of the mean value), and by over 0.1 eV in 3 of 32. In tests, mostly of metals' grain boundaries, a new search in a cell of about twice the area changed the easiest direction's value by 0.15 eV on average (8% of the mean value), and by over 0.1 eV in 7 of 12, and the other direction's by 0.13 eV on average (6% of the mean value), and by over 0.1 eV in 3 of 11. One ordered boundary or interface at 0 K isn't a real one, which is more disordered and has many routes. ", "lab_check": "This sort missed its lab check, of activation energies along wires' interfaces. Differences between liners or caps were off by 0.39 eV, or 128% of their measured size. Real liners and caps are often amorphous, and ours are crystals.", "clean_interface": {"method": "r²SCAN", "surface_cells_of_wire_and_partner": [15, 8], "angle_between_their_shortest_lattice_vectors_deg": 30.0, "wire_strain_percent": 0, "partner_principal_strains_percent": [2.9, 0.8], "wire_thickness_A": 12.1, "partner_thickness_A": 10.9, "wire_atoms_in_a_full_layer": 30, "wire_atoms_added_at_the_interface": 4, "wires_outer_layers": [{"atoms": 5, "spacing_from_the_partners_first_layer_A": 0.46}, {"atoms": 29, "spacing_from_the_partners_first_layer_A": 2.39}], "pairs_across_the_interface": {"Al-O": {"shortest_A": 1.72, "within_2.24_A": {"pairs_per_nm2": 14.4, "mean_A": 1.88}}, "Al-Si": {"shortest_A": 2.82}, "Ni-O": {"shortest_A": 2.18, "within_2.28_A": {"pairs_per_nm2": 1.1, "mean_A": 2.21}}, "Ni-Si": {"shortest_A": 3.21}}, "work_of_separation_J_m2": 5.68, "parted_face": "The faces keep the interface's own arrangement or number of atoms, so they aren't both perfect.", "work_of_adhesion_against_a_perfect_face_J_m2": 5.0, "work_of_parting_one_layer_within_the_wire_J_m2": 3.37, "bonds_that_the_partners_bare_face_formed_A": {"O-O": [1.44, 1.61, 1.61, 1.61, 1.61, 1.62, 1.62]}, "partner": "Every layer of it has distorted, by 0.31 to 1.19 Å.", "found_by": "learned potentials' searches over translations and the number of the wire's formula units, with the lowest forms relaxed in r²SCAN. The orientation and termination were chosen, and the interface was kept sharp.", "antisites": "The clean interface already has Ni on sites of the crystal's Al (1.3 to 1.6 Å from the plane). Sites here are named by their atoms in the clean cell. So a guest or vacancy in such an atom's place is really on the other sublattice, and its binding includes that antisite's removal, while the other element in its place restores the crystal's order."}, "doubts": ["Some of these results are doubtful; see the notes after them."], "in_the_perfect_crystal": [{"defect": "Ag in place of Ni, with one Ni vacancy", "searched": {"PET-MAD": {"starts": 20, "forms": 5, "paths": 18}, "r²SCAN": {"forms": 4, "paths": 2}}, "forms": [{"form": "A", "Ag": {"neighbours_A": {"Al": [2.57, 2.57, 2.57, 2.59, 2.59, 2.59, 2.61, 2.64], "Ni": [2.85, 2.85, 2.85, 2.9, 2.9, 2.9]}, "next_atom_beyond_those_A": 4.03, "Voronoi_volume_A3": 13.0, "from_the_nearest_Ni_site_A": 0.04, "Bader_charge_e": -1.63}, "emptiest_Ni_site_before_it_was_emptied": {"neighbours_A": {"Al": [2.48, 2.48, 2.48, 2.48, 2.48, 2.48, 2.48, 2.48], "Ni": [2.86, 2.86, 2.86, 2.86, 2.86, 2.86]}, "next_atom_beyond_those_A": 4.05, "Voronoi_volume_A3": 11.7}, "nearest_atom_to_that_site_now_A": 2.28, "Ag_to_that_A": 4.92, "over_the_lowest_form_eV": {"r²SCAN": 0.0}}, {"form": "B", "Ag": {"neighbours_A": {"Al": [2.59, 2.59, 2.59, 2.59, 2.59, 2.59, 2.6, 2.6], "Ni": [2.87, 2.87, 2.87, 2.87, 2.89, 2.89]}, "next_atom_beyond_those_A": 4.03, "Voronoi_volume_A3": 13.0, "from_the_nearest_Ni_site_A": 0.02, "Bader_charge_e": -1.6}, "emptiest_Ni_site_before_it_was_emptied": {"neighbours_A": {"Al": [2.48, 2.48, 2.48, 2.48, 2.48, 2.48, 2.48, 2.48], "Ni": [2.86, 2.86, 2.86, 2.86, 2.86, 2.86]}, "next_atom_beyond_those_A": 4.05, "Voronoi_volume_A3": 11.7}, "nearest_atom_to_that_site_now_A": 2.37, "Ag_to_that_A": 4.03, "over_the_lowest_form_eV": {"r²SCAN": 0.02}}, {"form": "C", "Ag": {"neighbours_A": {"Al": [2.58, 2.58, 2.58, 2.59, 2.59, 2.59, 2.59, 2.59], "Ni": [2.85, 2.85, 2.85, 2.85, 2.86]}, "next_atom_beyond_those_A": 4.05, "Voronoi_volume_A3": 13.1, "from_the_nearest_Ni_site_A": 0.01, "Bader_charge_e": -1.86}, "emptiest_Ni_site_before_it_was_emptied": {"neighbours_A": {"Al": [2.48, 2.48, 2.48, 2.48, 2.48, 2.48, 2.48, 2.48], "Ni": [2.86, 2.86, 2.86, 2.86, 2.86, 2.86]}, "next_atom_beyond_those_A": 4.05, "Voronoi_volume_A3": 11.7}, "nearest_atom_to_that_site_now_A": 2.43, "Ag_to_that_A": 2.87, "over_the_lowest_form_eV": {"r²SCAN": 0.07}}], "main_hops": [{"hop": 1, "between_forms": ["C", "C"], "atoms_that_move_A": [["Ag", 2.89]], "Ag_at_the_top": {"neighbours_A": {"Al": [2.39, 2.39, 2.39, 2.39]}, "next_atom_beyond_those_A": 3.2, "Voronoi_volume_A3": 16.6}, "top_over_its_two_ends_eV": {"r²SCAN": [1.97, 1.97]}, "top_over_the_lowest_form_eV": {"r²SCAN": 2.05}}, {"hop": 2, "between_forms": ["B", "C"], "atoms_that_move_A": [["Ni", 2.96]], "Ni_at_the_top": {"neighbours_A": {"Al": [2.21, 2.22, 2.31, 2.32]}, "next_atom_beyond_those_A": 2.91, "Voronoi_volume_A3": 15.3}, "top_over_its_two_ends_eV": {"r²SCAN": [2.71, 2.66]}, "top_over_the_lowest_form_eV": {"r²SCAN": 2.73}}], "lowest_route_in_any_direction": {"hops_in_a_repeat": 5, "repeat_A": 2.86, "highest_hop": 2, "migration_barrier_eV": {"r²SCAN": 2.73, "PBEsol": 2.59, "RPBE": 2.34}}}], "at_the_interface": [{"defect": "Ag in place of Ni, with one Ni vacancy", "searched": {"PET-MAD": {"starts": 292, "forms": 326, "paths": 419}, "r²SCAN": {"forms": 61, "paths": 36, "further_tops_looked_at": 20}}, "forms": [{"form": "A", "Ag": {"height_A": -1.34, "neighbours_A": {"Ni": [2.58, 2.59, 2.63, 2.65], "Al": [2.68, 2.84, 2.85, 2.88, 3.07], "O": [3.09, 3.2]}, "next_atom_beyond_those_A": 3.46, "Voronoi_volume_A3": 19.2, "from_the_nearest_Ni_site_A": 0.35}, "emptiest_Ni_site_before_it_was_emptied": {"height_A": -1.55, "neighbours_A": {"Al": [2.29, 2.31, 2.48, 2.52, 2.61], "Ni": [2.48, 2.59, 2.74]}, "next_atom_beyond_those_A": 2.88, "Voronoi_volume_A3": 14.7}, "nearest_atom_to_that_site_now_A": 2.11, "Ag_to_that_A": 2.37, "over_the_lowest_form_eV": {"r²SCAN": 0.0}}, {"form": "B", "Ag": {"height_A": -3.17, "neighbours_A": {"Al": [2.47, 2.56, 2.57, 2.64, 2.73, 2.85, 3.02], "Ni": [2.48, 2.6, 2.67, 2.97]}, "next_atom_beyond_those_A": 3.13, "Voronoi_volume_A3": 14.4, "from_the_nearest_Ni_site_A": 0.32}, "emptiest_Ni_site_before_it_was_emptied": {"height_A": -1.39, "neighbours_A": {"O": [2.24], "Al": [2.38, 2.42, 2.42, 2.52, 2.64, 2.71], "Ni": [2.67, 2.75]}, "next_atom_beyond_those_A": 2.9, "Voronoi_volume_A3": 13.5}, "nearest_atom_to_that_site_now_A": 2.29, "Ag_to_that_A": 3.78, "host_atoms_well_off_their_sites": 1, "over_the_lowest_form_eV": {"r²SCAN": 1.75}}, {"form": "C", "Ag": {"height_A": -1.22, "neighbours_A": {"O": [2.4, 2.86], "Al": [2.62, 2.62, 2.62, 2.76, 2.76], "Ni": [2.78, 2.9, 2.92]}, "next_atom_beyond_those_A": 3.18, "Voronoi_volume_A3": 16.4, "from_the_nearest_Ni_site_A": 0.23}, "emptiest_Ni_site_before_it_was_emptied": {"height_A": -3.23, "neighbours_A": {"Al": [2.47, 2.47, 2.47, 2.49, 2.49, 2.5, 2.51, 2.7], "Ni": [2.71, 2.77, 2.83, 2.88, 2.94]}, "next_atom_beyond_those_A": 3.42, "Voronoi_volume_A3": 12.2}, "nearest_atom_to_that_site_now_A": 2.33, "Ag_to_that_A": 4.09, "host_atoms_well_off_their_sites": 1, "over_the_lowest_form_eV": {"r²SCAN": 1.81}}, {"form": "D", "Ag": {"height_A": -3.13, "neighbours_A": {"Al": [2.57, 2.58, 2.59, 2.6, 2.7, 2.73, 2.75, 2.79], "Ni": [2.64, 2.67, 2.83, 2.88, 2.99, 3.2]}, "next_atom_beyond_those_A": 3.61, "Voronoi_volume_A3": 13.5, "from_the_nearest_Ni_site_A": 0.14}, "emptiest_Ni_site_before_it_was_emptied": {"height_A": -1.73, "neighbours_A": {"Al": [2.33, 2.33, 2.39, 2.4, 2.44], "Ni": [2.43, 2.45, 2.62, 2.66, 2.87, 2.93], "O": [2.98]}, "next_atom_beyond_those_A": 3.53, "Voronoi_volume_A3": 11.6}, "nearest_atom_to_that_site_now_A": 2.06, "Ag_to_that_A": 3.82, "over_the_lowest_form_eV": {"r²SCAN": 2.14}}, {"form": "E", "Ag": {"height_A": -2.36, "neighbours_A": {"Al": [2.51, 2.52, 2.58, 2.64], "Ni": [2.6, 2.61, 2.73]}, "next_atom_beyond_those_A": 3.03, "Voronoi_volume_A3": 16.3, "from_the_nearest_Ni_site_A": 1.17}, "emptiest_Ni_site_before_it_was_emptied": {"height_A": -3.46, "neighbours_A": {"Al": [2.41, 2.43, 2.45, 2.46, 2.51, 2.51, 2.61], "Ni": [2.41, 2.62, 2.72, 2.78, 2.86, 3.11]}, "next_atom_beyond_those_A": 3.91, "Voronoi_volume_A3": 11.6}, "nearest_atom_to_that_site_now_A": 2.22, "Ag_to_that_A": 2.22, "host_atoms_well_off_their_sites": 1, "over_the_lowest_form_eV": {"r²SCAN": 2.47}}, {"form": "F", "Ag": {"height_A": -3.38, "neighbours_A": {"Ni": [2.56, 2.66, 2.74, 2.86, 2.87, 2.89], "Al": [2.58, 2.58, 2.59, 2.6, 2.61, 2.64, 2.85]}, "next_atom_beyond_those_A": 3.93, "Voronoi_volume_A3": 13.6, "from_the_nearest_Ni_site_A": 0.06, "Bader_charge_e": -1.3}, "emptiest_Ni_site_before_it_was_emptied": {"height_A": -3.27, "neighbours_A": {"Al": [2.45, 2.46, 2.47, 2.49, 2.55, 2.57, 2.64, 2.71], "Ni": [2.67, 2.72, 2.84, 2.84, 2.85, 3.11]}, "next_atom_beyond_those_A": 3.81, "Voronoi_volume_A3": 12.2}, "nearest_atom_to_that_site_now_A": 2.39, "Ag_to_that_A": 2.83, "over_the_lowest_form_eV": {"r²SCAN": 2.68}}, {"form": "G", "Ag": {"height_A": -1.26, "neighbours_A": {"O": [2.54, 2.85, 3.0], "Al": [2.6, 2.61, 2.69, 2.72, 2.81, 3.0], "Ni": [2.81, 2.92, 2.94, 3.09]}, "next_atom_beyond_those_A": 3.35, "Voronoi_volume_A3": 16.3, "from_the_nearest_Ni_site_A": 0.38}, "emptiest_Ni_site_before_it_was_emptied": {"height_A": -3.23, "neighbours_A": {"Al": [2.47, 2.47, 2.47, 2.49, 2.49, 2.5, 2.51, 2.7], "Ni": [2.71, 2.77, 2.83, 2.88, 2.94]}, "next_atom_beyond_those_A": 3.42, "Voronoi_volume_A3": 12.2}, "nearest_atom_to_that_site_now_A": 2.2, "Ag_to_that_A": 4.16, "host_atoms_well_off_their_sites": 2, "over_the_lowest_form_eV": {"r²SCAN": 2.69}}, {"form": "H", "Ag": {"height_A": -3.13, "neighbours_A": {"Al": [2.57, 2.58, 2.6, 2.6, 2.73, 2.75, 2.78, 2.79], "Ni": [2.64, 2.68, 2.82, 2.92, 3.21]}, "next_atom_beyond_those_A": 3.77, "Voronoi_volume_A3": 14.1, "from_the_nearest_Ni_site_A": 0.14, "Bader_charge_e": -1.31}, "emptiest_Ni_site_before_it_was_emptied": {"height_A": -3.44, "neighbours_A": {"Al": [2.43, 2.47, 2.47, 2.48, 2.49, 2.51, 2.69], "Ni": [2.52, 2.66, 2.82, 2.82, 2.84, 2.86, 2.92]}, "next_atom_beyond_those_A": 3.93, "Voronoi_volume_A3": 11.8}, "nearest_atom_to_that_site_now_A": 2.39, "Ag_to_that_A": 2.86, "over_the_lowest_form_eV": {"r²SCAN": 2.76}}], "main_hops": [{"hop": 1, "between_forms": ["E", "B"], "atoms_that_move_A": [["Ni", 3.02], ["Ag", 1.97]], "Ag_at_the_top": {"height_A": -3.03, "neighbours_A": {"Al": [2.45, 2.53, 2.65, 2.68, 2.8, 2.91, 3.04], "Ni": [2.49, 2.6, 2.7]}, "next_atom_beyond_those_A": 3.13, "Voronoi_volume_A3": 14.9}, "top_over_its_two_ends_eV": {"r²SCAN": [1.02, 1.75]}, "top_over_the_lowest_form_eV": {"r²SCAN": 3.49}}, {"hop": 2, "between_forms": ["G", "one that isn't listed"], "atoms_that_move_A": [["Ni", 2.68]], "Ni_at_the_top": {"height_A": -1.99, "neighbours_A": {"Al": [2.29, 2.36, 2.37, 2.44], "Ni": [2.63], "O": [2.66]}, "next_atom_beyond_those_A": 3.12, "Voronoi_volume_A3": 16.0}, "top_over_the_lowest_form_eV": {"r²SCAN": 3.51}}, {"hop": 3, "between_forms": ["one that isn't listed", "one that isn't listed"], "atoms_that_move_A": [["Ni", 2.82], ["Al", 1.34]], "Ni_at_the_top": {"height_A": -2.51, "neighbours_A": {"Al": [2.28, 2.35, 2.41, 2.84], "Ni": [2.5, 2.8], "Ag": [2.59]}, "next_atom_beyond_those_A": 3.0, "Voronoi_volume_A3": 15.4}, "top_over_the_lowest_form_eV": {"r²SCAN": 3.56}}, {"hop": 4, "between_forms": ["C", "G"], "atoms_that_move_A": [["Ni", 2.94]], "Ni_at_the_top": {"height_A": -1.83, "neighbours_A": {"Al": [2.24, 2.39, 2.46], "Ni": [2.25]}, "next_atom_beyond_those_A": 2.71, "Voronoi_volume_A3": 15.6}, "top_over_its_two_ends_eV": {"r²SCAN": [1.77, 0.9]}, "top_over_the_lowest_form_eV": {"r²SCAN": 3.58}}, {"hop": 5, "between_forms": ["F", "H"], "atoms_that_move_A": [["Ag", 2.85]], "Ag_at_the_top": {"height_A": -2.82, "neighbours_A": {"Al": [2.4, 2.41, 2.41, 2.65], "Ni": [2.63, 2.72, 2.82, 2.85, 2.95]}, "next_atom_beyond_those_A": 3.3, "Voronoi_volume_A3": 16.0}, "top_over_its_two_ends_eV": {"r²SCAN": [0.92, 0.84]}, "top_over_the_lowest_form_eV": {"r²SCAN": 3.6}}, {"hop": 6, "between_forms": ["one that isn't listed", "one that isn't listed"], "atoms_that_move_A": [["Ni", 2.7], ["Al", 0.81]], "Ni_at_the_top": {"height_A": -2.04, "neighbours_A": {"Al": [2.35, 2.44, 2.44, 2.48], "Ni": [2.68, 2.79], "Ag": [2.72]}, "next_atom_beyond_those_A": 3.03, "Voronoi_volume_A3": 15.6}, "top_over_the_lowest_form_eV": {"r²SCAN": 3.62}}, {"hop": 7, "between_forms": ["D", "H"], "atoms_that_move_A": [["Ni", 2.83]], "Ni_at_the_top": {"height_A": -1.85, "neighbours_A": {"Ni": [2.26], "Al": [2.31, 2.31]}, "next_atom_beyond_those_A": 2.58, "Voronoi_volume_A3": 14.7}, "top_over_its_two_ends_eV": {"r²SCAN": [1.54, 0.92]}, "top_over_the_lowest_form_eV": {"r²SCAN": 3.68}}], "lowest_route_along_[001]": {"hops_in_a_repeat": 24, "repeat_A": {"[001]": 8.59, "[1-10]": 0.0}, "highest_hop": 4, "migration_barrier_eV": {"r²SCAN": 3.58, "PBEsol": 3.53, "RPBE": 3.16}}, "lowest_route_along_[1-10]": {"hops_in_a_repeat": 36, "repeat_A": {"[001]": 0.0, "[1-10]": 20.25}, "highest_hop": 7, "migration_barrier_eV": {"r²SCAN": 3.68, "PBEsol": 3.53, "RPBE": 3.31}}}], "result": {"in the perfect crystal": {"migration_barrier_eV": {"r²SCAN": 2.73, "PBEsol": 2.59, "RPBE": 2.34}}, "along [001]": {"migration_barrier_eV": {"r²SCAN": 3.58, "PBEsol": 3.53, "RPBE": 3.16}}, "along [1-10]": {"migration_barrier_eV": {"r²SCAN": 3.68, "PBEsol": 3.53, "RPBE": 3.31}}, "segregation_energy_eV_negative_if_bound": {"r²SCAN": -2.98, "PBEsol": -2.68, "RPBE": -2.72}, "easiest_top_over_the_lowest_state_in_the_perfect_crystal_eV": {"r²SCAN": 0.6, "PBEsol": 0.85, "RPBE": 0.44}, "easiest_direction_less_the_perfect_crystal_eV": {"r²SCAN": 0.85, "PBEsol": 0.94, "RPBE": 0.82}, "agreement": "The methods agree on the sign. In r²SCAN, PBEsol and RPBE the migration barrier is higher along the interface. They span 0.12 eV, or 13% of the largest.", "with_the_segregation_energy_counted": {"about": "That difference plus the segregation energy is the change in the activation energy of the flux that this defect carries, while it's dilute and in equilibrium with the perfect crystal. A strongly bound one soon fills its sites, and then gains less. Another defect may carry more.", "easiest_direction_less_the_perfect_crystal_eV": {"r²SCAN": -2.13, "PBEsol": -1.74, "RPBE": -1.9}, "agreement": "The methods agree on the sign. In r²SCAN, PBEsol and RPBE that flux has a lower activation energy along the interface. They span 0.39 eV, or 18% of the largest."}, "log10_rates": {"about": "The common logarithm of (kT/h) exp(−E/kT), per second, with that migration barrier as E. The prefactor is assumed, and entropies and correlation are left out, so it may be off by a few powers of ten. It's for a defect that is already there.", "at_100_C": {"easiest direction": {"r²SCAN": -35.5, "PBEsol": -34.8, "RPBE": -29.8, "spread": 5.7}, "perfect crystal": {"r²SCAN": -24.0, "PBEsol": -22.1, "RPBE": -18.7, "spread": 5.3}}, "at_400_C": {"easiest direction": {"r²SCAN": -13.7, "PBEsol": -13.3, "RPBE": -10.5, "spread": 3.2}, "perfect crystal": {"r²SCAN": -7.3, "PBEsol": -6.2, "RPBE": -4.4, "spread": 2.9}}}}, "structures": {"of": "Ag in place of Ni, with one Ni vacancy, at the interface, relaxed in r²SCAN", "cell_A": [[8.5906, 0.0, 0.0], [0.0, 20.2483, 0.0], [-0.2055, -1.1179, 22.9978]], "interface_at_z_A": 11.5, "symbols": "Al Al Al Al Al Al Al Al Al Al Al Al Al Al Al Si Si Si Si Si Si Si Si O O O O O O O O O O O O O O O O Ni Ni Ni Ni Ni Ni Ni Ni Ni Ni Ni Ni Ni Ni Ni Al Al Al Al Al Al Al Al Al Al Al Al Al Al Al Al Al Al Al Al Al Al Al Al Al Al Al Al Al Al Al Al Al Al Al Al Al Al Al Al Al Al Al Al Al Al Al Al Al Al Al Al Al Al Al Al Al Al Al Al Al Al Al Al Al Al Al Al Al Al Al Al Al Al Al O O O O O O O O O O O O O O O O Si Si Si Si Si Si Si Si O O O O O O O O O O O O O O O O Si Si Si Si Si Si Si Si O O O O O O O O O O O O O O O O Si Si Si Si Si Si Si Si O O O O O O O O O O O O O O O O Si Si Si Si Si Si Si Si O O O O O O O O O O O O O O O O Al Al Ni Ni Ni Ni Ni Ni Ni Ni Ni Ni Ni Ni Ni Ni Ni Ni Ni Ni Ni Ni Ni Ni Ni Ni Ni Ni Ni Ni Ni Ni Ni Ni Ni Ni Ni Ni Ni Ni Ni Ni Ni Ni Ni Ni Ni Ni Ni Ni Ni Ni Ni Ni Ni Ni Ni Ni Ni Ni Ni Ni Ni Ni Ni Ni Ni Ni Ni Ni Ni Ni Ni Ni Ni Ni Ni Ag", "lowest_form_A": [[0.32, 1.73, 0.01], [-0.1, 4.44, 22.55], [0.33, 8.46, 22.94], [0.19, 12.48, 23.0], [0.07, 16.78, 22.88], [2.83, 0.67, 22.97], [3.29, 5.0, 22.6], [2.36, 9.73, 21.54], [2.89, 12.56, 22.99], [3.01, 16.68, 22.89], [5.64, 0.66, 22.92], [6.07, 5.73, 0.18], [5.98, 9.55, 0.02], [5.87, 12.32, 22.56], [5.81, 16.92, 22.61], [6.15, -0.82, 20.42], [6.05, 14.71, 20.44], [5.92, 9.85, 20.38], [5.83, 4.63, 20.53], [1.69, 17.09, 20.41], [1.72, 12.2, 20.11], [1.8, 7.1, 20.4], [1.35, 2.23, 20.61], [6.41, 18.18, 21.43], [6.56, 13.49, 21.38], [6.09, 8.53, 21.29], [6.87, 3.85, 21.57], [2.34, 15.92, 21.35], [2.2, 10.68, 20.13], [2.33, 6.0, 21.45], [1.42, 0.97, 21.67], [5.23, 15.69, 21.45], [5.42, 11.06, 21.35], [4.89, 5.3, 21.72], [5.48, 0.41, 21.19], [1.46, 12.82, 21.64], [1.16, 8.38, 21.2], [1.01, 3.58, 21.42], [0.73, 17.83, 21.5], [7.41, 20.07, 0.19], [7.31, 3.6, 0.29], [7.67, 7.64, 0.39], [7.73, 11.6, 0.33], [7.57, 15.77, 0.08], [1.77, 19.88, 0.2], [2.13, 4.27, 0.26], [1.57, 7.4, 0.3], [1.76, 11.62, 0.53], [1.49, 14.75, 22.98], [4.41, 19.92, 0.24], [4.51, 3.78, 0.38], [3.17, 9.55, 0.44], [4.38, 11.6, 0.14], [4.62, 15.63, 0.08], [0.36, 3.66, 2.02], [0.37, 7.71, 2.26], [0.28, 11.73, 2.33], [0.33, 15.74, 1.98], [0.27, 19.82, 2.04], [3.11, 3.6, 2.24], [3.2, 7.74, 2.05], [3.26, 11.7, 2.26], [3.17, 15.75, 1.95], [3.12, 19.81, 2.12], [6.0, 3.67, 2.2], [6.0, 7.66, 2.08], [6.05, 11.72, 2.08], [6.06, 15.76, 1.99], [6.0, 19.86, 2.05], [0.31, 5.66, 4.14], [0.28, 9.71, 4.21], [0.3, 13.76, 4.14], [0.27, 17.77, 3.93], [0.28, 1.6, 4.06], [3.16, 5.65, 4.16], [3.21, 9.71, 4.19], [3.2, 13.75, 4.12], [3.18, 17.77, 3.95], [3.14, 1.59, 4.11], [6.03, 5.65, 4.1], [6.06, 9.7, 4.16], [6.03, 13.76, 4.07], [6.03, 17.79, 3.97], [6.03, 1.6, 4.08], [0.31, 7.69, 6.14], [0.29, 11.74, 6.27], [0.35, 15.76, 6.09], [0.28, 19.82, 6.08], [0.3, 3.64, 6.18], [3.19, 7.68, 6.14], [3.2, 11.74, 6.24], [3.13, 15.76, 6.08], [3.14, 19.83, 6.06], [3.12, 3.63, 6.14], [6.02, 7.66, 6.12], [6.05, 11.75, 6.26], [6.02, 15.77, 6.07], [6.03, 19.82, 6.04], [6.06, 3.63, 6.15], [0.3, 9.7, 8.17], [0.27, 13.74, 8.33], [0.34, 17.8, 7.99], [0.28, 1.61, 8.17], [0.28, 5.7, 8.22], [3.18, 9.71, 8.19], [3.24, 13.74, 8.23], [3.09, 17.81, 7.99], [3.13, 1.6, 8.06], [3.15, 5.66, 8.13], [6.05, 9.69, 8.16], [6.03, 13.77, 8.26], [6.0, 17.82, 7.96], [6.04, 1.58, 8.09], [6.07, 5.64, 8.1], [0.32, 11.68, 10.31], [0.27, 15.98, 10.25], [0.09, -0.34, 10.36], [0.38, 3.61, 10.62], [0.9, 8.12, 12.19], [3.25, 11.57, 10.38], [3.17, 15.89, 10.4], [3.28, -0.39, 10.15], [3.24, 3.68, 10.48], [3.1, 7.66, 10.43], [6.01, 11.52, 10.63], [6.06, 18.0, 11.8], [5.61, 1.08, 11.98], [5.97, 3.64, 10.04], [6.08, 7.66, 10.22], [4.55, 17.31, 12.46], [4.59, 12.36, 11.63], [4.94, 6.84, 13.14], [4.45, 1.7, 13.11], [-0.01, 15.35, 11.88], [0.4, 9.54, 13.03], [0.64, 4.22, 12.31], [0.24, -0.4, 12.31], [7.19, 17.41, 12.98], [7.62, 11.58, 11.73], [7.06, 5.61, 12.3], [7.1, 1.53, 12.75], [3.12, 14.53, 11.65], [2.72, 7.98, 12.31], [3.64, 4.13, 12.26], [2.72, 19.18, 13.03], [8.16, 16.17, 13.18], [8.1, 10.85, 13.16], [8.34, 5.21, 13.18], [8.26, 0.67, 13.43], [3.94, 13.5, 12.65], [3.8, 7.84, 13.54], [4.02, 3.16, 13.51], [3.96, 18.32, 13.55], [5.21, 19.34, 13.86], [5.09, 14.31, 13.47], [4.41, 9.27, 13.99], [5.3, 4.17, 13.93], [0.98, 17.11, 13.64], [0.38, 12.02, 13.88], [0.6, 6.64, 13.7], [0.82, 1.66, 13.97], [7.55, 15.12, 14.27], [6.75, 10.46, 13.94], [7.79, 4.61, 14.6], [7.64, -0.19, 14.68], [2.95, 12.71, 13.7], [2.97, 7.19, 14.78], [2.95, 3.08, 14.71], [3.39, 17.49, 14.83], [6.15, -0.61, 15.16], [6.08, 14.59, 14.74], [5.71, 9.67, 14.87], [6.32, 4.41, 15.22], [1.81, 17.28, 15.1], [1.77, 12.18, 14.7], [1.44, 6.95, 15.16], [1.75, 2.1, 15.2], [6.18, 18.29, 16.02], [6.22, 13.18, 15.52], [6.32, 8.33, 15.56], [6.22, 3.12, 16.14], [1.5, 15.89, 15.79], [2.04, 10.75, 15.44], [1.39, 5.66, 16.12], [2.28, 0.74, 15.89], [5.5, 15.7, 15.76], [5.29, 10.71, 16.02], [5.83, 5.73, 16.0], [5.45, 0.59, 15.96], [1.56, 13.27, 15.87], [0.92, 8.32, 15.84], [0.98, 2.99, 16.3], [1.23, 18.52, 15.92], [5.79, 16.93, 16.78], [5.72, 12.13, 16.65], [6.07, 7.19, 16.68], [5.69, 1.82, 16.96], [1.55, 14.61, 16.75], [1.54, 9.67, 16.55], [1.24, 4.37, 17.1], [1.75, -0.46, 16.82], [4.46, 17.13, 17.69], [4.39, 12.64, 17.39], [4.77, 7.53, 17.57], [4.28, 2.19, 17.66], [0.22, 14.64, 17.67], [0.36, 10.28, 17.48], [-0.11, 4.64, 17.96], [0.49, 0.03, 17.69], [7.11, 16.64, 17.67], [6.93, 11.95, 17.69], [7.39, 7.06, 17.61], [6.81, 1.41, 18.03], [2.9, 14.75, 17.62], [2.82, 9.26, 17.44], [2.58, 4.22, 18.02], [3.01, -0.91, 17.7], [8.17, 15.83, 18.56], [8.05, 11.14, 18.51], [7.95, 5.99, 18.68], [8.07, 0.72, 18.74], [3.85, 13.74, 18.44], [3.86, 8.55, 18.44], [3.61, 3.17, 18.75], [3.89, 18.35, 18.6], [5.21, 19.07, 19.16], [5.13, 14.4, 19.15], [4.81, 9.6, 19.21], [4.85, 3.89, 19.5], [0.83, 16.72, 19.08], [0.36, 12.27, 19.25], [0.65, 6.58, 19.43], [0.22, 1.93, 19.51], [7.43, 15.33, 19.89], [7.32, 10.2, 19.61], [6.74, 5.66, 19.7], [7.59, -0.4, 19.78], [2.92, 13.11, 19.57], [3.05, 7.68, 19.55], [2.78, 2.34, 19.85], [2.96, 17.92, 19.85], [5.25, 5.38, 12.28], [1.36, 18.43, 12.25], [7.42, 1.65, 1.99], [7.55, 5.66, 2.06], [7.48, 9.67, 2.05], [7.43, 13.74, 1.94], [7.37, 17.81, 1.78], [1.72, 1.56, 2.05], [1.76, 5.71, 2.18], [1.69, 9.73, 2.31], [1.76, 13.71, 2.11], [1.73, 17.77, 1.9], [4.56, 1.61, 2.06], [4.5, 5.68, 2.06], [4.72, 9.72, 2.19], [4.7, 13.74, 1.83], [4.66, 17.79, 1.84], [7.49, 3.63, 4.1], [7.44, 7.66, 4.1], [7.42, 11.76, 4.23], [7.46, 15.76, 4.02], [7.46, 19.81, 4.04], [1.68, 3.62, 4.16], [1.8, 7.69, 4.16], [1.77, 11.72, 4.26], [1.75, 15.76, 3.98], [1.68, 19.81, 4.06], [4.59, 3.62, 4.15], [4.61, 7.66, 4.07], [4.66, 11.73, 4.23], [4.61, 15.77, 4.0], [4.59, 19.8, 4.04], [7.49, 5.66, 6.14], [7.45, 9.71, 6.17], [7.48, 13.77, 6.23], [7.49, 17.77, 6.0], [7.48, 1.6, 6.12], [1.71, 5.68, 6.17], [1.75, 9.73, 6.2], [1.74, 13.73, 6.23], [1.72, 17.81, 5.92], [1.68, 1.6, 6.13], [4.6, 5.62, 6.15], [4.62, 9.7, 6.21], [4.62, 13.76, 6.17], [4.56, 17.81, 6.01], [4.6, 1.63, 6.1], [7.44, 7.67, 8.1], [7.38, 11.74, 8.39], [7.54, 15.8, 8.05], [7.46, 19.84, 8.09], [7.54, 3.64, 8.22], [1.78, 7.7, 8.11], [1.78, 11.77, 8.3], [1.76, 15.69, 8.33], [1.69, 19.85, 8.15], [1.72, 3.65, 8.27], [4.59, 7.67, 8.15], [4.65, 11.72, 8.31], [4.51, 15.79, 8.07], [4.58, 19.84, 8.01], [4.53, 3.63, 8.11], [7.48, 9.56, 10.03], [7.42, 17.91, 9.81], [7.4, 1.7, 10.04], [0.32, 7.61, 10.05], [1.7, 9.68, 10.04], [1.88, 13.63, 10.18], [1.7, 17.91, 10.0], [1.78, 1.63, 10.01], [1.78, 5.64, 10.02], [4.65, 9.59, 10.02], [5.94, 19.83, 10.17], [4.57, 1.66, 9.92], [4.65, 5.71, 9.95], [4.56, 17.82, 9.82], [7.39, 5.6, 10.14], [6.04, 15.67, 10.15]], "top_of_the_easiest_route_A": [[0.32, 1.73, 0.01], [-0.1, 4.44, 22.55], [0.33, 8.46, 22.94], [0.19, 12.48, 23.0], [0.07, 16.78, 22.88], [2.83, 0.67, 22.97], [3.29, 5.0, 22.6], [2.36, 9.73, 21.54], [2.89, 12.56, 22.99], [3.01, 16.68, 22.89], [5.64, 0.66, 22.92], [6.07, 5.73, 0.18], [5.98, 9.55, 0.02], [5.87, 12.32, 22.56], [5.81, 16.92, 22.61], [6.15, -0.82, 20.42], [6.05, 14.71, 20.44], [5.92, 9.85, 20.38], [5.83, 4.63, 20.53], [1.69, 17.09, 20.41], [1.72, 12.2, 20.11], [1.8, 7.1, 20.4], [1.35, 2.23, 20.61], [6.41, 18.18, 21.43], [6.56, 13.49, 21.38], [6.09, 8.53, 21.29], [6.87, 3.85, 21.57], [2.34, 15.92, 21.35], [2.2, 10.68, 20.13], [2.33, 6.0, 21.45], [1.42, 0.97, 21.67], [5.23, 15.69, 21.45], [5.42, 11.06, 21.35], [4.89, 5.3, 21.72], [5.48, 0.41, 21.19], [1.46, 12.82, 21.64], [1.16, 8.38, 21.2], [1.01, 3.58, 21.42], [0.73, 17.83, 21.5], [7.41, 20.07, 0.19], [7.31, 3.6, 0.29], [7.67, 7.64, 0.39], [7.73, 11.6, 0.33], [7.57, 15.77, 0.08], [1.77, 19.88, 0.2], [2.13, 4.27, 0.26], [1.57, 7.4, 0.3], [1.76, 11.62, 0.53], [1.49, 14.75, 22.98], [4.41, 19.92, 0.24], [4.51, 3.78, 0.38], [3.17, 9.55, 0.44], [4.38, 11.6, 0.14], [4.62, 15.63, 0.08], [0.36, 3.67, 2.02], [0.37, 7.71, 2.27], [0.27, 11.73, 2.31], [0.33, 15.75, 1.96], [0.27, 19.83, 2.04], [3.12, 3.61, 2.24], [3.2, 7.75, 2.06], [3.27, 11.7, 2.24], [3.18, 15.76, 1.94], [3.12, 19.82, 2.12], [6.0, 3.68, 2.2], [6.0, 7.66, 2.08], [6.04, 11.72, 2.05], [6.05, 15.78, 1.97], [6.0, 19.87, 2.05], [0.31, 5.67, 4.14], [0.27, 9.73, 4.22], [0.29, 13.77, 4.09], [0.28, 17.79, 3.94], [0.28, 1.61, 4.06], [3.16, 5.67, 4.16], [3.2, 9.72, 4.18], [3.2, 13.77, 4.03], [3.18, 17.79, 3.94], [3.14, 1.6, 4.11], [6.03, 5.66, 4.11], [6.07, 9.71, 4.15], [6.03, 13.77, 3.97], [6.04, 17.81, 3.95], [6.04, 1.62, 4.09], [0.3, 7.73, 6.16], [0.28, 11.77, 6.21], [0.36, 15.79, 6.02], [0.3, 19.84, 6.09], [0.3, 3.68, 6.19], [3.19, 7.7, 6.16], [3.2, 11.74, 6.19], [3.19, 15.79, 6.06], [3.14, 19.87, 6.06], [3.12, 3.66, 6.15], [6.03, 7.69, 6.14], [6.0, 11.78, 6.25], [6.02, 15.82, 6.01], [6.05, 19.86, 6.05], [6.06, 3.66, 6.15], [0.28, 9.74, 8.2], [0.27, 13.81, 8.09], [0.38, 17.84, 8.01], [0.29, 1.65, 8.18], [0.28, 5.78, 8.22], [3.22, 9.82, 8.19], [3.21, 13.71, 7.99], [3.13, 17.79, 7.96], [3.15, 1.64, 8.05], [3.15, 5.71, 8.15], [6.0, 9.84, 8.17], [5.9, 13.94, 8.1], [6.0, 17.78, 7.96], [6.04, 1.61, 8.08], [6.08, 5.7, 8.11], [0.22, 11.75, 10.3], [0.08, 16.05, 10.27], [0.17, -0.26, 10.35], [0.38, 3.63, 10.61], [0.94, 8.05, 12.2], [3.29, 11.65, 10.36], [3.39, 16.35, 11.3], [3.28, -0.35, 10.15], [3.24, 3.75, 10.48], [3.1, 7.73, 10.4], [6.04, 11.79, 10.66], [6.01, 17.76, 11.68], [5.6, 1.08, 11.96], [5.98, 3.68, 10.04], [6.1, 7.69, 10.22], [4.42, 17.27, 12.56], [4.48, 12.48, 11.67], [4.96, 6.83, 13.18], [4.43, 1.7, 13.1], [0.05, 15.43, 11.94], [0.46, 9.44, 13.1], [0.64, 4.19, 12.32], [0.23, -0.38, 12.29], [7.05, 17.33, 13.01], [7.62, 11.36, 11.74], [7.06, 5.6, 12.31], [7.08, 1.53, 12.76], [3.13, 14.78, 12.16], [2.77, 7.99, 12.28], [3.64, 4.15, 12.26], [2.69, 19.24, 13.08], [8.14, 16.19, 13.24], [8.16, 10.75, 13.2], [8.34, 5.19, 13.18], [8.24, 0.67, 13.42], [3.95, 13.56, 12.84], [3.82, 7.85, 13.54], [4.01, 3.16, 13.5], [3.91, 18.39, 13.64], [5.2, 19.33, 13.88], [5.23, 14.21, 13.6], [4.45, 9.29, 13.97], [5.3, 4.16, 13.94], [0.9, 17.2, 13.7], [0.45, 11.97, 13.84], [0.63, 6.61, 13.69], [0.8, 1.66, 13.97], [7.64, 15.13, 14.37], [6.83, 10.43, 14.03], [7.8, 4.6, 14.61], [7.64, -0.21, 14.66], [3.02, 12.68, 13.86], [2.97, 7.25, 14.77], [2.94, 3.07, 14.7], [3.34, 17.55, 14.91], [6.16, -0.62, 15.17], [6.19, 14.56, 14.86], [5.72, 9.67, 14.89], [6.32, 4.4, 15.22], [1.76, 17.29, 15.16], [1.77, 12.14, 14.76], [1.45, 6.94, 15.16], [1.75, 2.08, 15.19], [6.18, 18.29, 16.04], [6.36, 13.18, 15.67], [6.29, 8.32, 15.6], [6.23, 3.11, 16.16], [1.51, 15.85, 15.76], [2.02, 10.71, 15.49], [1.43, 5.64, 16.1], [2.26, 0.7, 15.86], [5.53, 15.69, 15.82], [5.27, 10.73, 16.02], [5.83, 5.72, 16.01], [5.47, 0.59, 15.97], [1.48, 13.22, 15.93], [0.9, 8.28, 15.88], [0.99, 2.97, 16.32], [1.18, 18.49, 16.04], [5.8, 16.94, 16.82], [5.73, 12.11, 16.7], [6.05, 7.16, 16.7], [5.69, 1.82, 16.97], [1.52, 14.59, 16.76], [1.52, 9.62, 16.59], [1.25, 4.36, 17.09], [1.73, -0.46, 16.85], [4.44, 17.14, 17.69], [4.38, 12.66, 17.39], [4.76, 7.49, 17.6], [4.27, 2.19, 17.65], [0.19, 14.67, 17.67], [0.34, 10.24, 17.52], [-0.1, 4.64, 17.95], [0.5, 0.08, 17.72], [7.1, 16.68, 17.73], [6.87, 11.87, 17.8], [7.39, 7.06, 17.62], [6.78, 1.41, 18.06], [2.88, 14.74, 17.62], [2.81, 9.23, 17.47], [2.59, 4.22, 18.02], [3.02, -0.87, 17.72], [8.17, 15.85, 18.58], [8.05, 11.1, 18.56], [7.96, 5.98, 18.68], [8.06, 0.74, 18.76], [3.84, 13.74, 18.44], [3.87, 8.53, 18.46], [3.61, 3.17, 18.75], [3.89, 18.36, 18.61], [5.21, 19.07, 19.16], [5.12, 14.42, 19.15], [4.83, 9.61, 19.19], [4.85, 3.89, 19.51], [0.84, 16.73, 19.08], [0.36, 12.27, 19.25], [0.66, 6.58, 19.42], [0.19, 1.95, 19.54], [7.44, 15.34, 19.91], [7.36, 10.17, 19.68], [6.75, 5.64, 19.7], [7.6, -0.4, 19.79], [2.92, 13.11, 19.58], [3.07, 7.69, 19.58], [2.77, 2.33, 19.84], [2.96, 17.93, 19.86], [5.26, 5.4, 12.29], [1.36, 18.46, 12.27], [7.42, 1.66, 2.0], [7.55, 5.66, 2.06], [7.48, 9.67, 2.05], [7.42, 13.75, 1.89], [7.38, 17.82, 1.77], [1.72, 1.57, 2.05], [1.76, 5.71, 2.19], [1.68, 9.74, 2.31], [1.74, 13.72, 2.08], [1.73, 17.78, 1.9], [4.57, 1.62, 2.07], [4.5, 5.69, 2.07], [4.72, 9.73, 2.19], [4.71, 13.74, 1.78], [4.66, 17.8, 1.84], [7.5, 3.64, 4.1], [7.44, 7.67, 4.11], [7.4, 11.77, 4.21], [7.46, 15.78, 3.98], [7.47, 19.82, 4.05], [1.68, 3.64, 4.16], [1.78, 7.71, 4.18], [1.76, 11.74, 4.22], [1.75, 15.77, 3.95], [1.69, 19.82, 4.07], [4.59, 3.64, 4.15], [4.61, 7.69, 4.1], [4.66, 11.72, 4.2], [4.61, 15.78, 4.01], [4.6, 19.82, 4.05], [7.48, 5.69, 6.15], [7.43, 9.76, 6.2], [7.4, 13.8, 6.12], [7.49, 17.8, 6.01], [7.49, 1.64, 6.13], [1.71, 5.72, 6.18], [1.75, 9.74, 6.19], [1.76, 13.76, 6.12], [1.75, 17.81, 5.94], [1.68, 1.63, 6.13], [4.6, 5.66, 6.16], [4.62, 9.7, 6.18], [4.63, 13.78, 5.98], [4.58, 17.87, 5.96], [4.6, 1.66, 6.1], [7.41, 7.76, 8.12], [7.45, 11.83, 8.29], [7.56, 15.85, 7.98], [7.47, 19.88, 8.09], [7.55, 3.69, 8.22], [1.8, 7.78, 8.13], [1.71, 11.78, 8.23], [1.74, 15.78, 8.19], [1.72, 19.88, 8.18], [1.72, 3.7, 8.27], [4.59, 7.75, 8.18], [4.29, 14.74, 9.67], [4.59, 19.83, 8.01], [4.54, 3.68, 8.11], [7.38, 9.65, 10.06], [7.32, 13.86, 9.89], [7.46, 18.04, 9.78], [7.37, 1.71, 10.04], [0.31, 7.72, 10.05], [1.74, 9.8, 10.03], [1.8, 17.85, 10.06], [1.82, 1.68, 10.01], [1.74, 5.71, 10.03], [4.68, 9.71, 10.07], [6.12, 16.05, 9.84], [5.91, 19.83, 10.16], [4.58, 1.71, 9.92], [4.66, 5.77, 9.97], [4.52, 17.84, 9.78], [7.42, 5.65, 10.14], [1.78, 13.88, 10.22]]}, "notes_on_the_results": {"doubts": ["At the interface a lone Ni vacancy's lowest route passes through antisites in r²SCAN. Those weren't sought systematically beside the guest, so the guest's barrier may be too high, and its values don't compare with that vacancy's."]}, "run_times": ["search for forms and paths on the learned potential PET-MAD (319 atoms): 41,821 s on 16 vCPUs (AMD EPYC).", "r²SCAN relaxations of forms, paths and saddles in the DFT code, 26 runs (319 atoms): 33 to 587 s each on one H100.", "force constants on the learned potential PET-MAD, from which DFT's optimiser starts, 22 runs (319 atoms): 157 to 1,635 s each on 8 vCPUs (AMD EPYC, AMD EPYC 9755).", "search for forms and paths on the learned potential PET-MAD, 12 runs (127 to 319 atoms): 2 to 6,938 s each on 8 vCPUs (AMD EPYC, AMD EPYC 9755).", "r²SCAN single point, with a search for lower electronic states, in the DFT code, 20 runs (127 to 319 atoms): 38 to 192 s each on one H100.", "PBEsol stresses of the perfect crystal, for its lattice, in the DFT code (2 atoms): 5 s on 16 vCPUs (AMD EPYC).", "PBEsol single point, with a search for lower electronic states, in the DFT code, 7 runs (127 to 319 atoms): 23 to 45 s each on one H100.", "RPBE stresses of the perfect crystal, for its lattice, in the DFT code (2 atoms): 7 s on 16 vCPUs (AMD EPYC).", "RPBE single point, with a search for lower electronic states, in the DFT code, 7 runs (127 to 319 atoms): 23 to 56 s each on one H100.", "r²SCAN single point, with a search for lower electronic states, in the DFT code, 2 runs (128 to 320 atoms): 32 to 96 s each on one H200.", "PBEsol single point, with a search for lower electronic states, in the DFT code, 2 runs (128 to 320 atoms): 19 to 37 s each on one H200.", "RPBE single point, with a search for lower electronic states, in the DFT code, 2 runs (128 to 320 atoms): 20 to 40 s each on one H200.", "r²SCAN relaxations of forms, paths and saddles in the DFT code, 5 runs (127 atoms): 291 to 894 s each on 8 vCPUs (AMD EPYC 9755)."]}